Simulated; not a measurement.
{"material": "amorphous B₂O₃ on monolayer MoTe₂", "family": "amorphous insulators on monolayer channels", "design": {"channel": "MoTe2", "host": "B", "guest": null, "share": 0.3, "nitrogen": 0}, "what": "one periodic stack of amorphous B₂O₃ and monolayer MoTe₂, with two interfaces", "formula": "Mo12B72H8O112Te24", "method": "A stack is periodic, with one perfect trigonal prismatic sheet of 12 formula units between the two faces of a film of the insulator. The film was melted and quenched alone by the learned potential PET-MAD, with every mass set to 25 u, and four hydrogens on each face, which extra anions balance (two H₂O in an oxide). Restraints kept it within 21 Å, the anions apart, and each hydrogen on an anion near its face. That potential, with D3's dispersion, laid the sheet on the film and set the stack's height. Then r²SCAN+rVV10 relaxed its atoms for up to about eight steps at Γ, and r²SCAN at one other k-point lined up the sheet and the film's middle by the potentials at their atoms. The insulator's edges are medians over 6 cells of the glass alone, which PET-MAD quenched and r²SCAN relaxed. They are from PBE0 with 1/ε∞ of exact exchange, in one snapshot of PET-MAD's zero-point and 300 K vibrations. The sheet is cut from the 2H crystal, as r²SCAN+rVV10 relaxes that. Its edges are the free sheet's in HSE06, each moved as spin–orbit coupling moves r²SCAN's. The code is our DFT code, but for the crystal, the spin–orbit shifts and the glass's ε∞, which are VASP's.", "check_against_measurements": {"summary": "This method failed its check, against 20 barriers for holes by photoemission on MoS₂ and WS₂ of one or more layers. A change of insulator was 1.31 eV off (root mean square), where 0.5 was allowed and predicting no change gives 1.28. The values were 1.0 eV off, and the worst, one each of TiO₂ and ZnO, 2.5 eV. Three changes of channel on silica were 0.95 eV off, against 0.57. Six conduction edges by internal photoemission were from 0.4 eV too low to 1.4 eV too high. These figures are from before hydrogen was tethered to the anions in the melt. The channel's gap, which the barrier for electrons subtracts, is unchecked, as are the density, the permittivity and the bonds.", "properties": {}}, "caveats": ["The barriers rest on the dipoles of the film's faces, which the potential and the assumed amount of hydrogen set, and the standard errors leave that out. The potential feels no long-range field, and nothing keeps a film unpolarised. So a stack's barriers are for the film's middle, between faces whose own can differ by 2 eV. An insulator that is grown on a sheet may meet it quite differently, and its screening of the sheet's gap isn't included.", "A stack has a gap if r²SCAN gives it over 0.3 eV at its one k-point. The others are averaged in, and the mean is unsound if they are the majority.", "By our own rule, a cell is partly crystallised if its cations' strongest Bragg peak is over half a perfect crystal's. Glassy ones have 0.15 to 0.4 of it, and some lie between.", "The hybrid's gaps of these glasses can miss those of real films by about 2 eV either way. Silica's is 9.9 eV against a measured 8.9 (Afanas'ev and Stesmans, 2000).", "The quick quench leaves defects in some films, such as molecules of water, or silicon with under four anions."], "this_stack": {"electron_barrier_ev": 2.598, "hole_barrier_ev": 6.412, "r2scan_gap_at_one_k_point_ev": 1.532}, "mean_of_all_stacks": {"electron_barrier_ev": 3.037, "hole_barrier_ev": 5.974, "percent_with_a_gap": 100.0}, "partly_crystallised": false, "strongest_bragg_peak_of_the_cations": 0.172, "closest_pair_across_without_hydrogen": {"atoms": "Te–O", "angstrom": 3.25}, "hydrogens_on_no_anion": 0, "quench_ps": 14.4, "structure_from_learned_potential": {"lattice_angstrom": [[12.271, 0.0, 0.0], [-6.135, 10.627, 0.0], [0.0, 0.0, 28.625]], "sites_fractional": [["Mo", 0.1584, 0.6719, 0.0567], ["Te", 0.8255, 0.3385, 0.9932], ["Te", 0.8255, 0.3411, 0.1181], ["Mo", 0.3265, 0.0058, 0.0573], ["Te", 0.9936, 0.6735, 0.9934], ["Te", 0.9914, 0.672, 0.1194], ["Mo", 0.16, 0.1734, 0.057], ["Te", 0.8259, 0.8389, 0.9939], ["Te", 0.8247, 0.8385, 0.119], ["Mo", 0.3248, 0.505, 0.0568], ["Te", 0.9935, 0.1723, 0.994], ["Te", 0.9924, 0.173, 0.1192], ["Mo", 0.4933, 0.8386, 0.0575], ["Te", 0.159, 0.5057, 0.9934], ["Te", 0.1581, 0.5053, 0.1194], ["Mo", 0.4914, 0.3385, 0.0566], ["Te", 0.1595, 0.0062, 0.9948], ["Te", 0.159, 0.0056, 0.1198], ["Mo", 0.658, 0.6725, 0.0563], ["Te", 0.3255, 0.339, 0.9937], ["Te", 0.3263, 0.3396, 0.12], ["Mo", 0.826, 0.006, 0.0565], ["Te", 0.4911, 0.672, 0.9938], ["Te", 0.4916, 0.6705, 0.12], ["Mo", 0.6585, 0.1725, 0.0564], ["Te", 0.3271, 0.8385, 0.9949], ["Te", 0.3256, 0.8381, 0.1198], ["Mo", 0.8261, 0.507, 0.0557], ["Te", 0.4911, 0.1715, 0.9939], ["Te", 0.4929, 0.1736, 0.1197], ["Mo", 0.9922, 0.8389, 0.0567], ["Te", 0.6578, 0.5053, 0.9935], ["Te", 0.6594, 0.5066, 0.1186], ["Mo", 0.9926, 0.3396, 0.0562], ["Te", 0.6585, 0.0049, 0.994], ["Te", 0.6602, 0.0069, 0.1197], ["O", 0.2854, 0.1406, 0.6569], ["B", 0.7269, 0.8882, 0.3364], ["O", 0.5492, 0.4766, 0.4662], ["B", 0.0565, 0.1393, 0.2421], ["O", 0.6991, 0.7765, 0.355], ["B", 0.8318, 0.2343, 0.4434], ["O", 0.6931, 0.8731, 0.8181], ["O", 0.3639, 0.7404, 0.7937], ["O", 0.1411, 0.317, 0.4938], ["O", 0.0933, 0.4366, 0.6469], ["B", 0.0505, 0.8497, 0.7097], ["O", 0.7607, 0.9316, 0.5072], ["O", 0.6686, 0.3107, 0.7256], ["B", 0.3782, 0.6498, 0.7721], ["O", 0.294, 0.0137, 0.4464], ["O", 0.5649, 0.9216, 0.5082], ["O", 0.1051, 0.6613, 0.5105], ["O", 0.206, 0.8605, 0.8953], ["O", 0.1009, 0.014, 0.4363], ["B", 0.9375, 0.9342, 0.7595], ["O", 0.8048, 0.168, 0.7511], ["B", 0.0144, 0.8126, 0.2468], ["O", 0.5568, 0.8917, 0.8721], ["O", 0.5153, 0.1292, 0.8719], ["O", 0.9687, 0.9837, 0.5253], ["O", 0.8171, 0.6188, 0.3034], ["B", 0.0572, 0.7796, 0.3802], ["O", 0.6446, 0.4126, 0.308], ["O", 0.9797, 0.8014, 0.4079], ["O", 0.735, 0.5955, 0.5605], ["O", 0.3912, 0.9509, 0.5266], ["O", 0.3632, 0.3341, 0.6956], ["O", 0.9389, 0.0398, 0.2481], ["B", 0.8547, 0.6935, 0.5643], ["O", 0.4429, 0.2712, 0.8612], ["B", 0.3445, 0.6138, 0.4567], ["B", 0.0589, 0.309, 0.4617], ["O", 0.1569, 0.123, 0.2378], ["O", 0.3964, 0.5275, 0.6655], ["B", 0.9215, 0.1858, 0.7413], ["O", 0.2831, 0.1696, 0.3999], ["B", 0.6497, 0.6666, 0.3787], ["B", 0.3952, 0.0902, 0.3002], ["B", 0.6653, 0.4693, 0.5674], ["B", 0.1882, 0.6647, 0.479], ["O", 0.8322, 0.2849, 0.2241], ["O", 0.0914, 0.1059, 0.6941], ["B", 0.1097, 0.3578, 0.6185], ["O", 0.5841, 0.6508, 0.4186], ["O", 0.4827, 0.4278, 0.8066], ["B", 0.723, 0.9176, 0.7733], ["O", 0.2458, 0.922, 0.5858], ["B", 0.9435, 0.5473, 0.387], ["O", 0.5687, 0.3926, 0.5385], ["O", 0.146, 0.3941, 0.8608], ["O", 0.0738, 0.2598, 0.2393], ["O", 0.2999, 0.0515, 0.8528], ["O", 0.9611, 0.849, 0.7384], ["O", 0.3477, 0.8022, 0.5857], ["B", 0.9916, 0.9029, 0.4325], ["B", 0.1971, 0.0435, 0.2552], ["B", 0.9648, 0.6173, 0.6979], ["O", 0.0217, 0.0226, 0.7903], ["B", 0.0583, 0.1887, 0.6763], ["B", 0.1618, 0.3164, 0.5407], ["B", 0.4143, 0.3569, 0.8437], ["O", 0.3586, 0.6731, 0.4143], ["B", 0.6726, 0.9362, 0.8533], ["O", 0.0026, 0.6983, 0.2577], ["O", 0.8916, 0.4363, 0.3632], ["O", 0.9259, 0.5463, 0.4339], ["O", 0.959, 0.6857, 0.5523], ["B", 0.47, 0.5133, 0.7797], ["O", 0.1114, 0.3857, 0.4218], ["O", 0.4737, 0.3198, 0.631], ["O", 0.5141, 0.1937, 0.3056], ["O", 0.9939, 0.5927, 0.7939], ["O", 0.778, 0.044, 0.8698], ["O", 0.6582, 0.5668, 0.3611], ["B", 0.8237, 0.2248, 0.2652], ["B", 0.7189, 0.0185, 0.4035], ["B", 0.814, 0.1694, 0.8709], ["B", 0.2875, 0.7135, 0.6191], ["O", 0.9051, 0.4885, 0.2814], ["O", 0.5037, 0.5243, 0.7338], ["B", 0.4226, 0.0733, 0.4402], ["O", 0.0888, 0.9743, 0.5875], ["O", 0.9333, 0.2322, 0.4644], ["O", 0.2854, 0.1069, 0.5458], ["O", 0.1438, 0.2053, 0.8329], ["B", 0.2728, 0.7485, 0.8169], ["O", 0.1589, 0.6472, 0.6222], ["B", 0.6886, 0.0733, 0.735], ["O", 0.7573, 0.142, 0.4136], ["B", 0.4091, 0.2227, 0.3915], ["B", 0.264, 0.9248, 0.8555], ["B", 0.2931, 0.7344, 0.4054], ["B", 0.8784, 0.5269, 0.7721], ["O", 0.8236, 0.9257, 0.7503], ["B", 0.0528, 0.562, 0.8275], ["O", 0.2599, 0.6109, 0.489], ["B", 0.081, 0.5416, 0.6469], ["O", 0.8916, 0.4909, 0.5119], ["B", 0.2257, 0.0634, 0.4274], ["O", 0.3191, 0.1057, 0.2695], ["B", 0.279, 0.8846, 0.3502], ["O", 0.4251, 0.5867, 0.7973], ["B", 0.8695, 0.9355, 0.4942], ["O", 0.7348, 0.9904, 0.3588], ["B", 0.3677, 0.6165, 0.6804], ["O", 0.4641, 0.3133, 0.3579], ["B", 0.9784, 0.9227, 0.5635], ["O", 0.1755, 0.6429, 0.8371], ["O", 0.6446, 0.3538, 0.21], ["B", 0.8739, 0.4516, 0.4666], ["O", 0.3433, 0.6255, 0.7265], ["B", 0.7059, 0.5353, 0.3244], ["B", 0.4166, 0.15, 0.8607], ["B", 0.3727, 0.264, 0.6606], ["O", 0.8456, 0.2824, 0.3076], ["O", 0.8672, 0.5673, 0.7294], ["O", 0.615, 0.0979, 0.7072], ["O", 0.365, 0.9838, 0.3244], ["O", 0.2703, 0.4673, 0.2217], ["O", 0.2279, 0.2625, 0.5565], ["O", 0.0175, 0.6591, 0.3647], ["O", 0.6837, 0.4122, 0.6055], ["B", 0.2014, 0.3239, 0.8525], ["O", 0.6622, 0.9261, 0.4355], ["O", 0.9876, 0.4485, 0.8506], ["B", 0.9839, 0.6116, 0.5244], ["B", 0.5848, 0.3189, 0.6295], ["O", 0.3776, 0.2901, 0.4986], ["O", 0.1572, 0.9564, 0.6964], ["O", 0.5956, 0.2252, 0.6512], ["B", 0.8263, 0.0186, 0.2682], ["O", 0.7837, 0.0993, 0.2633], ["O", 0.9922, 0.0013, 0.9032], ["O", 0.0022, 0.2079, 0.7782], ["O", 0.61, 0.2188, 0.8004], ["B", 0.3285, 0.8917, 0.5664], ["B", 0.6217, 0.1883, 0.8451], ["O", 0.1288, 0.9166, 0.2573], ["B", 0.9072, 0.6022, 0.2814], ["O", 0.9592, 0.1935, 0.6964], ["B", 0.2079, 0.0046, 0.5729], ["B", 0.6272, 0.2119, 0.6951], ["B", 0.5139, 0.5585, 0.4498], ["O", 0.4805, 0.1811, 0.4137], ["O", 0.9182, 0.8156, 0.2252], ["B", 0.1779, 0.0701, 0.6824], ["O", 0.409, 0.5549, 0.4686], ["O", 0.3249, 0.3766, 0.8642], ["B", 0.0531, 0.1444, 0.7995], ["B", 0.4828, 0.9629, 0.4974], ["O", 0.4949, 0.0258, 0.4561], ["O", 0.1197, 0.3754, 0.3339], ["O", 0.1192, 0.3732, 0.571], ["O", 0.2863, 0.8664, 0.82], ["O", 0.9382, 0.2481, 0.8808], ["B", 0.6624, 0.9268, 0.4832], ["O", 0.7807, 0.4252, 0.7933], ["O", 0.3171, 0.8033, 0.3656], ["B", 0.498, 0.3889, 0.5014], ["B", 0.178, 0.3677, 0.2324], ["O", 0.8743, 0.8095, 0.5763], ["B", 0.0232, 0.3648, 0.8637], ["O", 0.8078, 0.3281, 0.4541], ["B", 0.4238, 0.4626, 0.6977], ["O", 0.8834, 0.8903, 0.4521], ["B", 0.5403, 0.3066, 0.3247], ["O", 0.6476, 0.9536, 0.7502], ["B", 0.1134, 0.3764, 0.3765], ["O", 0.2053, 0.7276, 0.4371], ["O", 0.0392, 0.7424, 0.691], ["O", 0.3625, 0.6936, 0.6484], ["B", 0.6881, 0.3192, 0.7726], ["O", 0.7618, 0.9057, 0.2901], ["O", 0.114, 0.2573, 0.6377], ["O", 0.1667, 0.8767, 0.3623], ["O", 0.9864, 0.5329, 0.6744], ["B", 0.8821, 0.4047, 0.317], ["B", 0.2964, 0.2188, 0.5339], ["O", 0.7342, 0.2131, 0.8634], ["H", 0.9224, 0.8964, 0.2285], ["H", 0.8615, 0.3732, 0.23], ["H", 0.6674, 0.2897, 0.214], ["H", 0.6396, 0.3785, 0.2417], ["H", 0.1993, 0.9158, 0.9176], ["H", 0.5533, 0.9472, 0.8951], ["H", 0.9287, 0.0187, 0.8914], ["H", 0.0583, 0.0375, 0.8802]]}, "structure_after_r2scan": {"lattice_angstrom": [[12.271, 0.0, 0.0], [-6.135, 10.627, 0.0], [0.0, 0.0, 28.625]], "sites_fractional": [["Mo", 0.1152, 0.6523, 0.0555], ["Te", 0.7834, 0.32, 0.9919], ["Te", 0.783, 0.3208, 0.116], ["Mo", 0.2859, 0.9868, 0.0565], ["Te", 0.9502, 0.6536, 0.992], ["Te", 0.9484, 0.6513, 0.1186], ["Mo", 0.1164, 0.1528, 0.0563], ["Te", 0.7838, 0.8194, 0.9926], ["Te", 0.7825, 0.8194, 0.1179], ["Mo", 0.283, 0.4871, 0.056], ["Te", 0.9517, 0.1523, 0.9926], ["Te", 0.9493, 0.153, 0.1186], ["Mo", 0.4501, 0.8179, 0.0558], ["Te", 0.1169, 0.4867, 0.9925], ["Te", 0.1147, 0.4854, 0.1184], ["Mo", 0.4501, 0.3195, 0.0558], ["Te", 0.1193, 0.9868, 0.9944], ["Te", 0.117, 0.9854, 0.1187], ["Mo", 0.6148, 0.6531, 0.055], ["Te", 0.2824, 0.3193, 0.9937], ["Te", 0.2838, 0.3203, 0.1188], ["Mo", 0.7845, 0.987, 0.0552], ["Te", 0.4481, 0.6519, 0.9922], ["Te", 0.4499, 0.6524, 0.1191], ["Mo", 0.6156, 0.1527, 0.0547], ["Te", 0.2844, 0.8197, 0.9934], ["Te", 0.2832, 0.8178, 0.1187], ["Mo", 0.783, 0.4881, 0.0545], ["Te", 0.4487, 0.153, 0.9927], ["Te", 0.4521, 0.1541, 0.119], ["Mo", 0.95, 0.8184, 0.0557], ["Te", 0.6146, 0.4861, 0.9921], ["Te", 0.617, 0.4885, 0.1179], ["Mo", 0.9504, 0.3189, 0.0549], ["Te", 0.6165, 0.9852, 0.9928], ["Te", 0.6173, 0.987, 0.1179], ["O", 0.2849, 0.15, 0.6533], ["B", 0.7386, 0.8937, 0.3336], ["O", 0.5393, 0.471, 0.4588], ["B", 0.0744, 0.1497, 0.2422], ["O", 0.7017, 0.7789, 0.3516], ["B", 0.8599, 0.2371, 0.4374], ["O", 0.6631, 0.8465, 0.8012], ["O", 0.3351, 0.7127, 0.7983], ["O", 0.1371, 0.3467, 0.4959], ["O", 0.1363, 0.4657, 0.6522], ["B", 0.0552, 0.8571, 0.7087], ["O", 0.7665, 0.9604, 0.5009], ["O", 0.6786, 0.3304, 0.7291], ["B", 0.3659, 0.6357, 0.7754], ["O", 0.2913, 0.0228, 0.4454], ["O", 0.559, 0.9219, 0.5052], ["O", 0.1166, 0.6694, 0.5177], ["O", 0.1339, 0.8264, 0.8906], ["O", 0.0986, 0.0213, 0.4317], ["B", 0.9434, 0.9471, 0.7546], ["O", 0.8192, 0.1825, 0.7492], ["B", 0.0285, 0.8211, 0.248], ["O", 0.5681, 0.8403, 0.8733], ["O", 0.517, 0.1097, 0.8698], ["O", 0.9715, 0.0064, 0.5207], ["O", 0.8311, 0.6238, 0.3073], ["B", 0.0594, 0.7836, 0.382], ["O", 0.6652, 0.414, 0.3139], ["O", 0.9782, 0.8035, 0.4087], ["O", 0.7333, 0.6016, 0.5456], ["O", 0.3774, 0.9363, 0.5256], ["O", 0.3833, 0.3357, 0.6985], ["O", 0.9599, 0.0479, 0.251], ["B", 0.8522, 0.6976, 0.5546], ["O", 0.441, 0.249, 0.8615], ["B", 0.3581, 0.6316, 0.4612], ["B", 0.0917, 0.3262, 0.4528], ["O", 0.1779, 0.1378, 0.2388], ["O", 0.4172, 0.5316, 0.6707], ["B", 0.936, 0.2018, 0.739], ["O", 0.2834, 0.1763, 0.3963], ["B", 0.653, 0.6707, 0.3761], ["B", 0.4064, 0.0968, 0.3015], ["B", 0.6606, 0.4793, 0.5587], ["B", 0.2026, 0.6811, 0.4857], ["O", 0.8581, 0.2979, 0.2232], ["O", 0.0899, 0.1093, 0.6898], ["B", 0.1409, 0.3844, 0.6218], ["O", 0.5842, 0.6561, 0.4153], ["O", 0.4762, 0.4157, 0.813], ["B", 0.7196, 0.9207, 0.7629], ["O", 0.2534, 0.9357, 0.5878], ["B", 0.9648, 0.5494, 0.3901], ["O", 0.5599, 0.3946, 0.5329], ["O", 0.1437, 0.3717, 0.8723], ["O", 0.0869, 0.2676, 0.2387], ["O", 0.2961, 0.0303, 0.8714], ["O", 0.9609, 0.8572, 0.7336], ["O", 0.3724, 0.8319, 0.5954], ["B", 0.9898, 0.909, 0.4301], ["B", 0.2135, 0.0539, 0.2542], ["B", 0.9875, 0.6255, 0.7072], ["O", 0.0322, 0.0338, 0.7839], ["B", 0.0701, 0.2034, 0.6744], ["B", 0.1657, 0.3349, 0.5408], ["B", 0.4118, 0.3379, 0.8498], ["O", 0.3648, 0.6859, 0.4184], ["B", 0.665, 0.9011, 0.8434], ["O", 0.0196, 0.7107, 0.2632], ["O", 0.9189, 0.44, 0.3658], ["O", 0.9539, 0.5457, 0.4375], ["O", 0.9569, 0.6851, 0.5534], ["B", 0.4586, 0.4976, 0.7863], ["O", 0.1731, 0.4045, 0.4177], ["O", 0.4715, 0.3271, 0.6262], ["O", 0.5265, 0.1974, 0.3083], ["O", 0.0084, 0.5807, 0.8042], ["O", 0.7713, 0.0157, 0.853], ["O", 0.6647, 0.5711, 0.3612], ["B", 0.8487, 0.2379, 0.2638], ["B", 0.7238, 0.0194, 0.4013], ["B", 0.8091, 0.1391, 0.8619], ["B", 0.3209, 0.7383, 0.6277], ["O", 0.926, 0.5003, 0.2853], ["O", 0.5086, 0.5214, 0.742], ["B", 0.4207, 0.0844, 0.4416], ["O", 0.0836, 0.9684, 0.5803], ["O", 0.9729, 0.2385, 0.4403], ["O", 0.2833, 0.112, 0.5432], ["O", 0.1568, 0.2089, 0.829], ["B", 0.27, 0.7283, 0.8336], ["O", 0.1946, 0.6794, 0.6375], ["B", 0.7052, 0.0948, 0.7293], ["O", 0.7627, 0.1404, 0.4157], ["B", 0.4113, 0.232, 0.3903], ["B", 0.2457, 0.9008, 0.8695], ["B", 0.299, 0.7475, 0.4104], ["B", 0.8953, 0.5242, 0.7809], ["O", 0.8333, 0.9461, 0.7461], ["B", 0.0561, 0.5429, 0.8401], ["O", 0.2794, 0.6327, 0.4952], ["B", 0.1177, 0.5663, 0.6578], ["O", 0.9074, 0.492, 0.515], ["B", 0.224, 0.071, 0.424], ["O", 0.3368, 0.1118, 0.2682], ["B", 0.2808, 0.8932, 0.3533], ["O", 0.3918, 0.5542, 0.8002], ["B", 0.8718, 0.9556, 0.4895], ["O", 0.7547, 0.9974, 0.3583], ["B", 0.3946, 0.6268, 0.6832], ["O", 0.4694, 0.3185, 0.3561], ["B", 0.9778, 0.9314, 0.5546], ["O", 0.1739, 0.6246, 0.8553], ["O", 0.6716, 0.3805, 0.2152], ["B", 0.9007, 0.4508, 0.4701], ["O", 0.3663, 0.6441, 0.7276], ["B", 0.7198, 0.5388, 0.3272], ["B", 0.4156, 0.1286, 0.8672], ["B", 0.3781, 0.2708, 0.659], ["O", 0.8713, 0.2926, 0.3073], ["O", 0.8923, 0.5753, 0.7391], ["O", 0.6396, 0.1293, 0.7011], ["O", 0.3684, 0.9938, 0.3291], ["O", 0.2777, 0.4833, 0.2257], ["O", 0.2138, 0.2596, 0.552], ["O", 0.028, 0.6639, 0.3687], ["O", 0.6824, 0.4366, 0.5998], ["B", 0.2058, 0.3121, 0.8585], ["O", 0.6489, 0.9242, 0.4309], ["O", 0.9852, 0.4232, 0.8576], ["B", 0.9922, 0.6142, 0.5281], ["B", 0.5901, 0.3431, 0.6264], ["O", 0.3663, 0.293, 0.4947], ["O", 0.1601, 0.9634, 0.693], ["O", 0.6165, 0.2659, 0.6517], ["B", 0.8447, 0.0283, 0.2673], ["O", 0.8058, 0.1115, 0.2624], ["O", 0.9922, 0.9708, 0.8899], ["O", 0.0192, 0.2227, 0.7747], ["O", 0.6141, 0.218, 0.8001], ["B", 0.3344, 0.9006, 0.5703], ["B", 0.6222, 0.1736, 0.8432], ["O", 0.1421, 0.9277, 0.2572], ["B", 0.9242, 0.6116, 0.2852], ["O", 0.9727, 0.2124, 0.6934], ["B", 0.2079, 0.0086, 0.5702], ["B", 0.6455, 0.2427, 0.6948], ["B", 0.5165, 0.5655, 0.4472], ["O", 0.4808, 0.1943, 0.4165], ["O", 0.93, 0.816, 0.2253], ["B", 0.1788, 0.0763, 0.679], ["O", 0.4239, 0.573, 0.4718], ["O", 0.3251, 0.3555, 0.8735], ["B", 0.0658, 0.1547, 0.7957], ["B", 0.4753, 0.9626, 0.497], ["O", 0.4918, 0.037, 0.4587], ["O", 0.1488, 0.4006, 0.3299], ["O", 0.1446, 0.4016, 0.5744], ["O", 0.3047, 0.8498, 0.8446], ["O", 0.9334, 0.2115, 0.8735], ["B", 0.6576, 0.9356, 0.4784], ["O", 0.7912, 0.4231, 0.7994], ["O", 0.3183, 0.8127, 0.3702], ["B", 0.4888, 0.3884, 0.4955], ["B", 0.1883, 0.3793, 0.2331], ["O", 0.8699, 0.8156, 0.5606], ["B", 0.0194, 0.3366, 0.8682], ["O", 0.8445, 0.327, 0.4596], ["B", 0.439, 0.4637, 0.7035], ["O", 0.8826, 0.8998, 0.4495], ["B", 0.5535, 0.3106, 0.3266], ["O", 0.6569, 0.9711, 0.7399], ["B", 0.1586, 0.3994, 0.3721], ["O", 0.2156, 0.7431, 0.4439], ["O", 0.0505, 0.7486, 0.6954], ["O", 0.3986, 0.7033, 0.6481], ["B", 0.6956, 0.3243, 0.7762], ["O", 0.7733, 0.9131, 0.2878], ["O", 0.1398, 0.2794, 0.6391], ["O", 0.1665, 0.8829, 0.3638], ["O", 0.0193, 0.5445, 0.6861], ["B", 0.9062, 0.413, 0.3185], ["B", 0.2872, 0.2206, 0.5304], ["O", 0.7331, 0.1883, 0.8588], ["H", 0.9357, 0.8971, 0.2222], ["H", 0.8829, 0.3855, 0.2273], ["H", 0.6758, 0.3073, 0.2057], ["H", 0.6708, 0.3776, 0.2489], ["H", 0.1061, 0.8761, 0.9077], ["H", 0.5773, 0.8861, 0.9019], ["H", 0.9366, 0.0043, 0.8856], ["H", 0.0674, 0.0288, 0.873]]}, "definitions": "The barrier for holes is the channel's valence edge less the insulator's, and that for electrons is the insulator's conduction edge less the channel's. By our own rule, the glass's valence edge passes over one filled level for every 20 anions, which in oxides usually puts it 0.2 to 0.7 eV under the highest, and with nitrogen can put it further. Its conduction edge passes over up to as many empty levels that are spread over fewer than ten atoms.", "run_times": ["r²SCAN and HSE06 on the channel in our DFT code, 2 runs (3 to 12 atoms): 17 to 235 s each on 16 vCPUs (AMD EPYC, Intel Xeon).", "melt, quench and vibrations of the glass with PET-MAD, 6 runs (130 atoms): 1,594 to 1,760 s each on 4 vCPUs (Intel Xeon).", "r²SCAN relaxation of the glass in our DFT code, 6 runs (130 atoms): 505 to 1,236 s each on 16 vCPUs (AMD EPYC, Intel Xeon).", "levels of the glass in our DFT code, once with HSE06 and twice with dielectric-dependent PBE0, 6 runs (130 atoms): 222 to 370 s each on 16 vCPUs (AMD EPYC, Intel Xeon).", "melt and quench of the film with PET-MAD, 16 runs (192 atoms): 2,546 to 3,431 s each on 4 vCPUs (AMD EPYC).", "relaxation of the sheet on the film with PET-MAD and D3, 16 runs (228 atoms): 662 to 949 s each on 4 vCPUs (AMD EPYC).", "r²SCAN+rVV10 relaxation of the stack in our DFT code, 16 runs (228 atoms): 92 to 253 s each on 16 vCPUs (AMD EPYC, Intel Xeon)."]}